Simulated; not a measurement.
{"formula": "Ba2Au3P", "space_group": "Pmm2", "property": "Mössbauer parameters", "of": {"nucleus": "197Au"}, "method": {"name": "r²SCAN", "program": "dft", "known_error": "Those of linear gold(I) were 11 to 38% too small, and those of square-planar gold(III) up to 1.9 mm/s off, most of all where the measured one is near zero."}, "notes": ["Spin–orbit coupling is left out, which can move the gradients at and beside Au. In our tests it moved some heavy elements' by next to nothing, and Bi's in Bi₂Se₃ by over half.", "Where the asymmetry is near 1, the signs and Vzz's axis say little.", "The line was fitted to shifts from −1.47 to +2.45 mm/s, so one outside that range may be further off."], "structure": {"cell": {"a": 4.486, "b": 4.513, "c": 8.081}, "sites": [["Ba", "1a", 0, 0, 0], ["Ba", "1b", 0, 0.5, 0.4925], ["Au", "1c", 0.5, 0, 0.3051], ["Au", "1c", 0.5, 0, 0.6543], ["Au", "1d", 0.5, 0.5, 0.8571], ["P", "1d", 0.5, 0.5, 0.174]], "relaxed_in": "r²SCAN", "starting_structure": "a calculated one from the Alexandria database"}, "values": {"sites": {"Au1": {"isomer_shift_mm_per_s": null, "quadrupole_splitting_mm_per_s": 5.12, "Vzz_1e21_V_per_m2": 45.3, "asymmetry": 0.64, "Vzz_axis": "along a"}, "Au2": {"isomer_shift_mm_per_s": null, "quadrupole_splitting_mm_per_s": 4.19, "Vzz_1e21_V_per_m2": 39.5, "asymmetry": 0.02, "Vzz_axis": "along a"}, "Au3": {"isomer_shift_mm_per_s": null, "quadrupole_splitting_mm_per_s": 4.61, "Vzz_1e21_V_per_m2": 38.8, "asymmetry": 0.88, "Vzz_axis": "along a"}}}, "ground_state": {"method": "r²SCAN", "program": "dft", "energy_above_hull_meV_per_atom": 50, "magnetic_order": "none"}, "notes_on_the_results": {"notes": ["The parameters are for atoms at rest. Velocities are for the γ ray of 77.3 keV. The splitting has the sign of eQVzz, for the ground level's tabulated quadrupole moment Q of +547 mb (Stone, IAEA, INDC(NDS)-0833, 2021). A site's number counts its element's sites in the structure's order.", "At Au1 the isomer shift comes out as +3.92 mm/s.", "At Au2 the isomer shift comes out as +5.11 mm/s.", "At Au3 the isomer shift comes out as +5.11 mm/s.", "By Löwdin's projections in the DFT code, Au1's d orbitals hold 9.63 electrons, and dxy + dx²−y² − (dxz + dyz)/2 − dz² is −0.05, with z along the axis of Vzz; Au2's d orbitals hold 9.74 electrons, and dxy + dx²−y² − (dxz + dyz)/2 − dz² is +0.01, with z along the axis of Vzz; Au3's d orbitals hold 9.70 electrons, and dxy + dx²−y² − (dxz + dyz)/2 − dz² is −0.03, with z along the axis of Vzz. These counts move charge from anions to cations, so they compare only between sites with like neighbours, and to about 0.03 electron. A positive imbalance makes Vzz more positive, but uneven p orbitals, which aren't counted, often outweigh it.", "The isomer shift is against a source in Pt, from the density at the nucleus by a straight line that is fitted to the measured shifts of 12 sites. It misses those by nearly a fifth of their range, so the shift isn't given as a value."]}, "run_times": {"this_property": ["r²SCAN single point with electric field gradients (6 atoms, 2,366 k-points): 92 s on 4 vCPUs (Intel Xeon).", "r²SCAN single point with electric field gradients on a coarser k-mesh as a check (6 atoms, 1,176 k-points): 70 s on 4 vCPUs (Intel Xeon).", "r²SCAN single point (6 atoms, 540 k-points): 42 s on 4 vCPUs (AMD EPYC).", "Together these used 14 vCPU-minutes."]}}